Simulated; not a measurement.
{"material": "amorphous SiO₂/largely crystalline HfO₂ with an oxide layer of 75% Pr and 25% P", "family": "dipole layers between amorphous silica and largely crystalline hafnia", "design": {"dopant": "Pr", "codopant": "P", "share": 25}, "added_cations_1e14_per_cm2": {"P": 1.81, "Pr": 5.44}, "method": "Learned potentials made this structure. NEP89 quenched the two films, and PET-MAD relaxed them, and then, with every mass set to 25 u, melted the middle of the stack at 5000 K, held it at 3200 K for 4.5 ps, cooled it to 1400 K in 9 ps and then to 100 K, and relaxed it. r²SCAN in our DFT code at 500 eV (PAW, Γ point, dipole correction) then relaxed it for up to 12 steps, towards 0.12 eV/Å. Atoms tagged 0 stayed where the potentials put them, and those tagged 2 moved as one body. The undoped stacks' and crystalline oxides' values were calculated beforehand in our DFT code, with the same PAW files. A threshold shift is the vacuum step of a blank, which is the same stack with a layer of HfO₂, less this stack's. The learned potential is poor for open 4f shells, so it melted La in place of Pr, and only the DFT relaxation tells the two apart. There Pr is trivalent, with its 4f electrons held in the core, so their levels are left out of the gap. In trials with P alone, no chain of bonds joined the silica to the hafnia in 3 of 16 cells. The shift of such a cell is that of two separate faces with the oxide between them, and not of a bonded gate stack.", "check_against_measurements": "This method missed its check: for six elements, differences between mean shifts were 0.32 V off, where 0.25 was allowed and predicting no change gives 0.44. That supports a large change's direction, and not its size. The other quantities are unchecked. No measured shift was compared for P. No measured shift was compared for Pr.", "limits": "There is no silicon channel, gate metal or fixed charge, and the layer was put at the interface by hand. The potentials have no explicit long-range electrostatics. PET-MAD's energies favour large dipoles more than r²SCAN's do, so it probably exaggerates differences between layers. The slab's free faces can set its gap. The melt's height is fixed by an assumed volume for each oxide, which the added thickness mostly repeats.", "note": "This is one small glass. Its step scatters from glass to glass by 0.6 to 1.2 V, depending on the layer, so only the mean of many is a prediction. A state's shares are as our DFT code divides it among the atoms, and another division would give other shares.", "caution": "Some of these results are doubtful; see the notes after them.", "zero_of_the_shifts": "The blank only adds HfO₂ to HfO₂, which should shift nothing, yet its vacuum step lies 0.26 ± 0.05 V from that of the stack with no layer, for an unknown cause. So the zero of these shifts is unsure by about that much, and those from the blank were mostly more negative than the measured ones.", "threshold_shift_of_all_cells_V": {"mean": -0.484, "standard_error": 0.085, "cells": 127, "mean_from_the_stack_with_no_layer": -0.223}, "r2SCAN": {"vacuum_step_hafnia_less_silica_eV": -1.399, "slab_gap_eV": 4.103, "highest_filled_state_shares": {"O": 0.95, "Si": 0.02, "Hf": 0.0, "Pr": 0.02, "P": 0.0}, "lowest_empty_state_shares": {"O": 0.39, "Si": 0.0, "Hf": 0.6, "Pr": 0.01, "P": 0.0}, "threshold_shift_V": -0.219, "largest_force_left_eV_per_angstrom": 0.103, "dopants": {"P": {"effective_coordination_number": 3.98, "oxygen_bond_angstrom": 1.534, "share_of_its_oxygens_on_Si": 0.0, "share_of_its_oxygens_on_Hf": 0.62}, "Pr": {"effective_coordination_number": 5.26, "oxygen_bond_angstrom": 2.393, "share_of_its_oxygens_on_Si": 0.31, "share_of_its_oxygens_on_Hf": 0.54}}, "Si_O_Si_bridges": 45, "oxygens_on_one_Si": 6, "O_O_bonds": 0}, "structure_from_the_learned_potentials": {"cell_angstrom": [10.5, 10.5, 30.0], "elements": "O O O O Si O Si O O O O O Si O O Si Si Si O Si Si O O O Si O Si O O Si O O O Si O O O O O Si Si O O Si O O O O O Si Si O O O O O O Si Si O Si O O O Si Si O O Si O O Si O O Hf Hf O O O O O O O O O Hf Hf O Hf O Hf Hf Hf Hf O O Hf O Hf O O O O O O O O Hf Hf O Hf Hf Hf O O O Hf O O O O O O Hf O Hf O O O O O O Hf Hf O O O Hf O O O O Hf Hf O Pr O O O O O O O Pr P O Pr O O O P Pr Pr O Pr O", "tags": "1011000011011110101110010000111011011111000100010111010000001110010100101121121211222112121112222122121112122222112222212112111112122121111222121111111111111111111111", "positions_angstrom": [[4.573, 8.124, 10.157], [8.443, 6.073, 7.947], [9.196, 8.242, 12.604], [5.592, 10.045, 12.012], [9.724, 2.888, 8.428], [2.887, 0.908, 8.133], [4.263, 3.494, 7.101], [10.034, 6.24, 5.937], [0.902, 9.263, 10.163], [8.61, 2.274, 17.133], [4.219, 4.968, 6.434], [8.858, 6.45, 10.528], [3.442, 1.821, 9.381], [4.482, 5.692, 10.943], [1.37, 8.19, 12.525], [7.697, 0.242, 5.958], [1.973, 1.788, 12.114], [8.454, 5.959, 6.314], [6.896, 1.825, 11.145], [1.564, 6.649, 12.003], [4.376, 5.986, 12.58], [3.634, 6.554, 8.296], [2.22, 6.694, 6.131], [3.301, 1.962, 12.99], [1.938, 1.7, 7.046], [7.77, 4.581, 5.724], [6.352, 8.117, 6.218], [4.83, 7.526, 6.074], [7.667, 4.183, 9.996], [6.008, 0.549, 10.774], [8.834, 3.09, 12.179], [3.028, 2.708, 6.345], [8.924, 8.832, 9.13], [8.723, 5.326, 9.387], [8.655, 2.882, 7.241], [9.135, 2.03, 9.702], [4.648, 7.629, 12.728], [2.693, 5.849, 12.878], [2.299, 2.011, 10.53], [8.134, 2.796, 10.758], [7.491, 9.409, 8.601], [9.236, 10.458, 5.515], [0.541, 7.594, 8.032], [1.618, 9.471, 11.573], [6.641, 9.567, 5.486], [3.904, 3.24, 8.693], [10.012, 4.357, 9.063], [6.769, 9.978, 9.88], [6.643, 8.289, 7.801], [3.742, 6.732, 9.895], [9.115, 6.695, 12.148], [0.461, 8.803, 16.906], [7.672, 0.173, 7.592], [3.202, 9.671, 11.607], [0.144, 10.117, 7.799], [0.609, 8.67, 5.631], [5.844, 3.1, 6.93], [0.024, 8.908, 8.88], [0.727, 7.261, 6.432], [7.322, 1.73, 5.406], [9.846, 2.654, 13.395], [0.875, 2.85, 12.709], [2.206, 6.783, 10.503], [1.306, 0.767, 5.874], [0.179, 10.134, 6.169], [4.583, 8.823, 11.627], [0.671, 2.4, 7.847], [0.144, 5.975, 12.254], [3.73, 6.478, 6.698], [7.495, 7.1, 5.672], [4.7, 1.071, 10.018], [7.357, 3.101, 6.312], [8.144, 6.714, 19.541], [10.125, 1.947, 20.923], [7.427, 7.157, 24.166], [0.964, 3.524, 20.516], [10.252, 3.483, 18.859], [8.575, 1.907, 24.594], [5.741, 0.586, 15.437], [8.901, 3.658, 22.781], [6.061, 3.321, 16.319], [10.267, 8.806, 20.742], [3.325, 5.403, 24.591], [0.928, 3.654, 22.588], [0.888, 8.906, 24.546], [0.926, 0.221, 20.318], [8.698, 2.007, 19.246], [8.576, 8.905, 24.594], [6.171, 3.601, 20.506], [6.176, 3.659, 22.581], [3.822, 8.69, 19.114], [3.466, 1.918, 19.249], [1.055, 7.264, 20.438], [7.428, 3.657, 24.167], [3.331, 8.91, 24.59], [6.135, 8.908, 24.535], [4.767, 8.909, 23.061], [2.474, 3.918, 19.217], [10.019, 8.908, 23.072], [3.33, 1.908, 24.59], [0.389, 6.408, 18.614], [3.647, 3.657, 22.773], [5.468, 7.651, 18.733], [9.512, 1.179, 13.98], [1.881, 1.786, 15.182], [3.651, 7.158, 22.781], [7.357, 1.805, 20.718], [4.766, 1.909, 23.06], [7.43, 0.156, 24.167], [0.886, 1.909, 24.549], [10.018, 1.908, 23.073], [2.18, 3.656, 24.171], [6.173, 0.136, 20.393], [7.784, 3.955, 19.404], [8.9, 7.16, 22.776], [6.13, 5.408, 24.538], [2.18, 7.157, 24.171], [6.177, 7.156, 22.579], [0.929, 7.16, 22.587], [5.441, 5.438, 20.878], [3.65, 0.16, 22.774], [2.797, 6.844, 19.367], [4.858, 2.002, 20.903], [2.185, 0.157, 24.172], [7.184, 0.503, 18.493], [6.41, 7.298, 20.415], [1.957, 9.101, 14.992], [5.155, 3.318, 18.706], [2.188, 1.854, 20.843], [0.883, 5.412, 24.539], [2.19, 9.111, 20.299], [8.573, 5.41, 24.59], [4.764, 5.407, 23.063], [2.23, 5.495, 17.834], [6.134, 1.91, 24.534], [4.945, 8.869, 20.957], [0.13, 5.395, 20.96], [7.31, 0.856, 16.532], [7.442, 9.106, 20.352], [8.903, 0.157, 22.781], [0.929, 0.156, 22.591], [6.178, 0.156, 22.581], [9.116, 5.291, 18.546], [10.014, 5.41, 23.066], [3.01, 9.12, 17.235], [8.862, 8.848, 18.419], [8.097, 5.933, 13.105], [1.397, 4.246, 16.541], [2.149, 6.962, 16.362], [8.442, 9.816, 16.182], [4.542, 0.156, 19.089], [1.133, 0.34, 12.298], [9.89, 0.365, 18.928], [9.985, 9.49, 14.309], [1.868, 8.477, 16.402], [4.998, 5.028, 13.661], [7.633, 4.755, 14.904], [1.85, 0.948, 18.568], [4.102, 4.828, 16.952], [8.482, 5.683, 16.794], [4.83, 3.486, 17.176], [3.67, 0.407, 14.845], [2.544, 3.904, 14.559], [9.73, 3.696, 14.603], [0.492, 2.078, 16.86], [3.81, 2.33, 17.011]]}, "structure_after_r2SCAN": {"cell_angstrom": [10.5, 10.5, 30.0], "elements": "O O O O Si O Si O O O O O Si O O Si Si Si O Si Si O O O Si O Si O O Si O O O Si O O O O O Si Si O O Si O O O O O Si Si O O O O O O Si Si O Si O O O Si Si O O Si O O Si O O Hf Hf O O O O O O O O O Hf Hf O Hf O Hf Hf Hf Hf O O Hf O Hf O O O O O O O O Hf Hf O Hf Hf Hf O O O Hf O O O O O O Hf O Hf O O O O O O Hf Hf O O O Hf O O O O Hf Hf O Pr O O O O O O O Pr P O Pr O O O P Pr Pr O Pr O", "tags": "1011000011011110101110010000111011011111000100010111010000001110010100101121121211222112121112222122121112122222112222212112111112122121111222121111111111111111111111", "positions_angstrom": [[4.32, 8.201, 10.2], [8.443, 6.073, 7.947], [9.016, 8.242, 12.513], [5.566, 10.012, 12.007], [9.724, 2.888, 8.428], [2.887, 0.908, 8.133], [4.263, 3.494, 7.101], [10.034, 6.24, 5.937], [1.002, 9.293, 10.092], [8.327, 2.545, 16.753], [4.219, 4.968, 6.434], [8.762, 6.453, 10.464], [3.406, 1.834, 9.372], [4.365, 5.721, 10.908], [1.176, 8.189, 12.418], [7.697, 0.242, 5.958], [1.837, 1.87, 11.981], [8.454, 5.959, 6.314], [6.844, 1.8, 11.079], [1.392, 6.644, 11.937], [4.244, 5.984, 12.538], [3.634, 6.554, 8.296], [2.22, 6.694, 6.131], [3.196, 2.064, 12.806], [1.938, 1.7, 7.046], [7.77, 4.581, 5.724], [6.352, 8.117, 6.218], [4.83, 7.526, 6.074], [7.606, 4.156, 9.884], [5.945, 0.519, 10.761], [8.71, 3.169, 12.109], [3.028, 2.708, 6.345], [8.926, 8.86, 9.16], [8.694, 5.303, 9.36], [8.655, 2.882, 7.241], [9.117, 2.027, 9.69], [4.625, 7.59, 12.742], [2.557, 5.911, 12.829], [2.178, 2.066, 10.408], [8.06, 2.794, 10.688], [7.491, 9.409, 8.601], [9.236, 10.458, 5.515], [0.541, 7.594, 8.032], [1.56, 9.501, 11.577], [6.641, 9.567, 5.486], [3.904, 3.24, 8.693], [10.012, 4.357, 9.063], [6.688, 9.958, 9.842], [6.643, 8.289, 7.801], [3.598, 6.753, 9.887], [8.951, 6.695, 12.086], [0.241, 9.087, 16.628], [7.672, 0.173, 7.592], [3.137, 9.685, 11.912], [0.144, 10.117, 7.799], [0.609, 8.67, 5.631], [5.844, 3.1, 6.93], [0.024, 8.908, 8.88], [0.727, 7.261, 6.432], [7.322, 1.73, 5.406], [9.763, 2.746, 13.278], [0.752, 2.936, 12.551], [2.042, 6.719, 10.434], [1.306, 0.767, 5.874], [0.179, 10.134, 6.169], [4.503, 8.819, 11.693], [0.671, 2.4, 7.847], [-0.02, 5.967, 12.215], [3.73, 6.478, 6.698], [7.495, 7.1, 5.672], [4.592, 1.04, 10.085], [7.357, 3.101, 6.312], [7.905, 7.055, 19.254], [9.872, 2.27, 20.577], [7.192, 7.487, 23.822], [0.718, 3.838, 20.178], [10.022, 3.782, 18.506], [8.34, 2.237, 24.249], [5.54, 0.912, 15.158], [8.666, 3.988, 22.436], [5.894, 3.749, 16.118], [10.043, 9.14, 20.389], [3.09, 5.733, 24.247], [0.692, 3.984, 22.244], [0.653, 9.236, 24.202], [0.693, 0.561, 19.954], [8.45, 2.318, 18.887], [8.341, 9.235, 24.25], [5.952, 3.929, 20.18], [5.94, 3.989, 22.237], [3.601, 9.029, 18.769], [3.228, 2.265, 18.923], [0.857, 7.612, 20.103], [7.192, 3.987, 23.823], [3.096, 9.24, 24.246], [5.899, 9.238, 24.191], [4.532, 9.239, 22.716], [2.249, 4.267, 18.951], [9.783, 9.238, 22.727], [3.095, 2.238, 24.246], [0.2, 6.754, 18.315], [3.411, 3.987, 22.429], [5.254, 8.008, 18.372], [9.392, 1.299, 13.904], [1.754, 1.856, 14.985], [3.416, 7.488, 22.436], [7.117, 2.124, 20.363], [4.531, 2.239, 22.716], [7.195, 0.486, 23.823], [0.651, 2.239, 24.204], [9.783, 2.238, 22.728], [1.945, 3.986, 23.826], [5.934, 0.464, 20.05], [7.563, 4.273, 19.081], [8.664, 7.49, 22.431], [5.895, 5.738, 24.194], [1.945, 7.487, 23.827], [5.942, 7.486, 22.235], [0.694, 7.49, 22.243], [5.208, 5.765, 20.546], [3.415, 0.49, 22.43], [2.599, 7.192, 19.068], [4.623, 2.333, 20.575], [1.95, 0.487, 23.828], [6.974, 0.758, 18.177], [6.152, 7.621, 20.072], [1.679, 9.317, 14.678], [4.902, 3.677, 18.43], [1.95, 2.172, 20.514], [0.647, 5.742, 24.195], [1.951, 9.462, 19.927], [8.337, 5.74, 24.246], [4.529, 5.737, 22.718], [2.015, 5.803, 17.531], [5.899, 2.24, 24.19], [4.684, 9.192, 20.61], [-0.16, 5.708, 20.595], [7.12, 1.03, 16.203], [7.188, 9.425, 20.075], [8.668, 0.487, 22.437], [0.694, 0.486, 22.247], [5.943, 0.486, 22.237], [8.939, 5.63, 18.345], [9.779, 5.74, 22.722], [2.805, 9.461, 16.864], [8.623, 9.151, 18.175], [7.874, 5.927, 12.954], [1.268, 4.506, 16.269], [1.949, 7.264, 16.088], [8.17, 9.913, 15.924], [4.308, 0.502, 18.745], [1.023, 0.409, 12.178], [9.673, 0.706, 18.559], [9.75, 9.572, 14.177], [1.642, 8.761, 16.11], [4.795, 4.955, 13.587], [7.619, 4.808, 14.846], [1.626, 1.306, 18.226], [3.916, 5.243, 16.697], [8.408, 6.027, 16.568], [4.633, 3.898, 16.907], [3.455, 0.465, 14.532], [2.598, 3.96, 14.423], [9.696, 3.778, 14.497], [0.226, 2.4, 16.501], [3.622, 2.764, 16.648]]}, "notes_on_the_results": {"known_limit": "Where our DFT code holds a lanthanide's 4f shell in the core, it uses pslibrary's PAW files with an added f projector. That projector was set by agreement with VASP, so a repeat in VASP isn't wholly independent. "}, "run_times": ["melt and quench of 2 cells with the learned potential PET-MAD, 64 runs (166 atoms): 2,110 to 5,185 s each on 4 vCPUs (AMD EPYC, Intel Xeon).", "r²SCAN relaxation in our DFT code, 127 runs (166 atoms): 153 to 1,042 s each on 16 vCPUs (AMD EPYC, Intel Xeon).", "HSE06 single point in our DFT code, 4 runs (166 atoms): 473 to 722 s each on 16 vCPUs (AMD EPYC)."]}